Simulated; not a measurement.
{"formula": "CuNb(PO4)2", "space_group": "P2_1/m", "property": "lattice thermal conductivity", "of": {"temperature_K": 300}, "method": {"name": "the phonons' Boltzmann equation with three-phonon, four-phonon and isotope scattering, and wave-like tunnelling between branches, on forces from r²SCAN", "program": "The DFT code, phono3py 4.13 and FourPhonon 1.3, with our own scripts for the force constants", "known_error": "In our test of r²SCAN near 300 K on 44 crystals that are bonded in three dimensions, it lay typically 13% above single crystals' measured values and 50% above polycrystals', and one in ten was off by a factor of 2."}, "notes": ["The crystal is taken as perfectly ordered, and any mixing of its elements on one kind of site, as in a solid solution, would usually lower the conductivity, and greatly if their masses differ widely.", "The conductivity is a mean over directions, for the perfect lattice as it is at 0 K, whether or not that survives to this temperature.", "The force constants were fitted to the forces in 70 randomly displaced supercells, with Born charges found by perturbation theory with r²SCAN.", "The strongest bonds set the cubic forces' share, which says little of a loosely held atom.", "The carriers' medians are weighted by the heat that each mode carries, and that of the free path needn't be the product of the other two. These medians follow whichever modes still carry the heat, so more scattering can raise them.", "Branches are counted from the lowest at each wavevector.", "The phonons' mesh has 245 wavevectors, and a listed mode's share of the heat is that of all its equivalent wavevectors together. The modes nearest Γ also stand for the longer waves that the mesh misses, so their shares, and those of the lowest frequencies, depend on the mesh. The four-phonon rates are sampled at random, so the lifetime and share of a mode that is scattered mostly that way can be far off.", "Tunnelling between branches is in the conductivity, and is left out of the shares of the heat and of the medians.", "An element's sites are numbered in the order in which the structure lists them.", "Wavevectors q are in the reciprocal axes of the conventional cell.", "The remaining notes are on the crystal's structure and ground state.", "r²SCAN binds monovalent Cu in oxides too weakly against divalent Cu and the metal, by about 0.1 eV for each Cu atom in our test against measurement. So it makes Cu₂O unstable against CuO and Cu, though the real one is stable.", "r²SCAN puts Cu's and Ag's filled d levels too high, so such a compound's gap is typically 0.8 to 1.5 eV too narrow, and can close."], "values": {"conductivity_W_per_m_K": 3.5, "conductivity_by_axis_W_per_m_K": {"a": 3.3, "b": 4.1, "c": 3.1}, "principal_conductivities_W_per_m_K": [2.5, 4.0, 4.1], "isotopically_pure_conductivity_W_per_m_K": 3.5, "conductivity_in_100_nm_grains_W_per_m_K": 2.6, "conductivity_by_axis_within_one_100_nm_grain_W_per_m_K": {"a": 2.4, "b": 3.2, "c": 2.2}, "frequency_below_which_heat_is_carried_in_100_nm_grains_cm-1": {"50%": 62, "90%": 231}, "percent_of_heat_by_the_lowest_three_branches_in_100_nm_grains": 61, "lattice_thermal_diffusivity_mm2_per_s": 1.6, "isochoric_heat_capacity_MJ_per_m3_K": 2.2, "heat_carriers": {"median_free_path_nm": 27, "median_speed_km_per_s": 2.6, "median_lifetime_ps": 9.5, "percent_of_heat_capacity_that_carries_half_the_heat": 1.1}, "frequency_below_which_heat_is_carried_cm-1": {"50%": 54, "90%": 198}, "percent_of_heat_by_frequency_cm-1": {"0 to 50": 44, "50 to 100": 36, "100 to 150": 5, "150 to 200": 5, "200 to 250": 4, "250 to 300": 2, "over 300": 4}, "percent_of_heat_by_branch": {"1": 25, "2": 27, "3": 19, "4": 5, "5": 2, "6": 2, "7 to 72": 21}, "modes_that_carry_the_most_heat": [{"branch": 2, "at": "q = (1/7, 0, 0)", "equivalent_wavevectors": 2, "frequency_cm-1": 28, "speed_km_per_s": 3.2, "lifetime_ps": 39, "percent_of_heat": 3.1}, {"branch": 1, "at": "q = (0, 0, 1/5)", "equivalent_wavevectors": 2, "frequency_cm-1": 18, "speed_km_per_s": 2.6, "lifetime_ps": 86, "percent_of_heat": 2.9}, {"branch": 3, "at": "q = (1/7, 0, 0)", "equivalent_wavevectors": 2, "frequency_cm-1": 43, "speed_km_per_s": 3.8, "lifetime_ps": 23, "percent_of_heat": 2.7}, {"branch": 2, "at": "q = (0, 1/7, 0)", "equivalent_wavevectors": 2, "frequency_cm-1": 23, "speed_km_per_s": 3.0, "lifetime_ps": 49, "percent_of_heat": 2.6}, {"branch": 2, "at": "q = (0, 0, 1/5)", "equivalent_wavevectors": 2, "frequency_cm-1": 19, "speed_km_per_s": 2.7, "lifetime_ps": 67, "percent_of_heat": 2.5}, {"branch": 1, "at": "q = (0, 1/7, 1/5)", "equivalent_wavevectors": 4, "frequency_cm-1": 24, "speed_km_per_s": 2.5, "lifetime_ps": 31, "percent_of_heat": 2.0}, {"branch": 3, "at": "q = (0, 0, 1/5)", "equivalent_wavevectors": 2, "frequency_cm-1": 32, "speed_km_per_s": 3.9, "lifetime_ps": 26, "percent_of_heat": 1.9}, {"branch": 2, "at": "q = (0, 1/7, 1/5)", "equivalent_wavevectors": 4, "frequency_cm-1": 38, "speed_km_per_s": 3.5, "lifetime_ps": 15, "percent_of_heat": 1.9}], "heat_capacity_weighted_anharmonic_linewidth_percent_of_frequency": 2.1, "cubic_forces_at_classical_thermal_displacements_percent_of_harmonic": 13, "four_phonon_percent_of_heat_carrying_phonons_scattering": 20, "tunnelling_percent_of_conductivity": 9}, "structure": {"cell": {"a": 5.084, "b": 6.066, "c": 9.728, "beta": 91.79}, "sites": [["Cu", "2e", 0.0981, 0.25, 0.215], ["Nb", "2e", 0.4228, 0.25, 0.7249], ["P", "2e", 0.5772, 0.25, 0.4063], ["P", "2e", 0.8458, 0.25, 0.9072], ["O", "2e", 0.1212, 0.25, 0.8439], ["O", "2e", 0.2838, 0.25, 0.3878], ["O", "2e", 0.649, 0.25, 0.563], ["O", "2e", 0.8623, 0.25, 0.0594], ["O", "4f", 0.2909, 0.5432, 0.6572], ["O", "4f", 0.3223, 0.5582, 0.1593]], "relaxed_in": "r²SCAN", "starting_structure": "a calculated one from the Alexandria database"}, "ground_state": {"method": "r²SCAN", "program": "dft", "energy_above_hull_meV_per_atom": 81, "magnetic_order": "none"}, "notes_on_the_results": {"notes": ["The direction of the lowest principal value lies 40° from c.", "The conductivity would be 32% higher without four-phonon scattering, and unchanged in the relaxation-time approximation.", "Our own correction for the longest sound waves, which phono3py's mesh samples poorly, gives 14% of the conductivity.", "The grains' walls are taken to scatter every phonon. The conductivity in grains includes 0.30 W/(m K) of tunnelling, which was calculated again with the walls' scattering added to the modes' widths. The values by axis within one grain include tunnelling.", "Tunnelling isn't calculated again for the mean values without four-phonon scattering and with one isotope of each element, but is held at 0.30 W/(m K).", "By the fitted force constants, the lowest optical mode at Γ is 52 cm⁻¹, with 34% of its kinetic energy on Cu, 31% on O (13% on O6), 24% on Nb and 10% on P; and the lowest mode of the waves that double the cell, at q = (0, 0, 1/2), is 36 cm⁻¹, moving the atoms mostly along a, with 35% of its kinetic energy on O (13% on O6), 29% on Nb, 21% on Cu and 15% on P (11% on P2). Under 40 cm⁻¹ the fit can be off by tens of cm⁻¹, and can hide a weak instability. A mode can be low because its atoms are heavy, so these shares needn't show which atom is held most loosely.", "A separate calculation of its harmonic spectrum, by frozen waves, found no imaginary mode at its own wavevectors."]}, "run_times": {"this_property": ["Drawing of randomly displaced supercells: 3 s on 4 vCPUs (AMD EPYC).", "r²SCAN single point, 74 runs: from 22 s (72 atoms, 24 k-points) to 4.5 min (120 atoms, 48 k-points) on 16 vCPUs, summing to 70 min.", "r²SCAN DFPT permittivity and Born charges with their ground state (24 atoms, 120 k-points, further k-points of its own for the field's response): 37 s on 16 vCPUs (AMD EPYC).", "phono3py and FourPhonon, phonon Boltzmann transport with three-phonon scattering and randomly sampled four-phonon processes, after a fit of force constants to given forces (24 atoms, 245 three-phonon q-points): 6.3 min on 16 vCPUs (Intel Xeon).", "Together these used 20 vCPU-hours."]}}